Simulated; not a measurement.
{"formula": "MgTe", "space_group": "P6_3mc", "property": "the cohesive energy", "method": {"name": "diffusion Monte Carlo on cohesion, starting from the crystal as relaxed in r²SCAN+rVV10", "program": "QMCPACK 4.4.0; Quantum ESPRESSO 7.5", "as_run": ["QMCPACK calculated the energy by diffusion Monte Carlo, with the nodes of LDA's orbitals, for the structure that r²SCAN+rVV10 relaxed, and moved no atom."], "by_quantity": ["cohesive energy: diffusion Monte Carlo"], "in_general": "Fixed-node diffusion Monte Carlo on LDA's orbitals with ccECP pseudopotentials, extrapolated from two supercells and two time steps, without vibrations or spin–orbit coupling. In our tests this set-up missed twelve simple crystals' measurements without zero-point energy (Goldzak et al., 2022) by 0.05 eV per atom on average and 0.12 at most. r²SCAN's average was 0.06. This set-up missed some compounds of Ti or later groups' metals by up to 0.8. Quantum ESPRESSO gives the crystal's orbitals and size corrections, and QMCPACK its energy. The free atoms are QMCPACK's on PySCF's orbitals, or PySCF's alone for H, Li, Be, Na and Mg. Our own scripts extrapolate the energies.", "caveats": ["The error is that of the walks' statistics and of the extrapolation from two supercells to an endless crystal, with an allowance for the fixed nodes and the pseudopotentials. That allowance, 0.06 eV per atom, mostly cancels between two forms of one formula. But a run scatters by about 0.02, or about its statistical error where that is larger, and such scatter doesn't cancel."]}, "notes": ["QMCPACK calculated the energy by diffusion Monte Carlo, with the nodes of LDA's orbitals, for the structure that r²SCAN+rVV10 relaxed, and moved no atom.", "The error is that of the walks' statistics and of the extrapolation from two supercells to an endless crystal, with an allowance for the fixed nodes and the pseudopotentials. That allowance, 0.06 eV per atom, mostly cancels between two forms of one formula. But a run scatters by about 0.02, or about its statistical error where that is larger, and such scatter doesn't cancel. The statistical error is a chosen aim, which longer walks would lower."], "caution": "Some of these results are doubtful; see the notes after them.", "values": {"cohesive_energy_by_diffusion_Monte_Carlo_in_eV_per_atom": 3.1, "correction_by_diffusion_Monte_Carlo_to_the_cohesive_energy_in_eV_per_atom": -0.09}, "structure": {"cell": {"a": 4.559, "c": 7.426}, "sites": [["Mg", "2b", "1/3", "2/3", 0], ["Te", "2b", "1/3", "2/3", 0.3762]], "relaxed_in": "r²SCAN+rVV10", "starting_structure": "a measured one from the Crystallography Open Database"}, "notes_on_the_results": {"notes": ["Cohesive energy by diffusion Monte Carlo: 3.10 ± 0.07 eV per atom, from free atoms with the same pseudopotentials, without zero-point motion.", "r²SCAN+rVV10 itself gives 3.19 eV per atom, so the correction by diffusion Monte Carlo is −0.09 ± 0.07.", "The walks were in supercells of 16 and 64 atoms at a time step of 0.025 Ha⁻¹, and in the smaller at 0.05 too. Their cohesive energies were first corrected in LDA, by +0.145 and −0.004 eV per atom for their k-points, and by −0.265 and −0.066 for their size, after Kwee, Zhang and Krakauer (2008). The extrapolation to an endless crystal then changes the larger's by −0.006, and that to no time step by +0.003. The walks' statistics alone give an error of 0.012. Spin–orbit coupling, which is left out, lowers the free atoms by about 0.13 eV per atom, by measured or calculated levels, so the cohesive energy of MgTe is too high by up to about that much, here and in a functional alike. In our tests this set-up bound four binary compounds of Mg or Al too weakly, by 0.05 to 0.12 eV per atom, so the cohesive energy of MgTe may be too low by about that much."], "on_the_method": {"caveats": ["Spin–orbit coupling, which is left out, lowers the free atoms by about 0.13 eV per atom, by measured or calculated levels, so the cohesive energy of MgTe is too high by up to about that much, here and in a functional alike. In our tests this set-up bound four binary compounds of Mg or Al too weakly, by 0.05 to 0.12 eV per atom, so the cohesive energy of MgTe may be too low by about that much."], "uncertainty_of_the_calculation": {"cohesive energy": "0.07 eV per atom"}}}, "run_times": {"this_calculation": ["Quantum ESPRESSO, LDA ground states without and with the KZK finite-size correction (4 atoms, 144 k-points, 100 Ry cutoff): 13 s on 16 vCPUs (AMD EPYC)."]}}